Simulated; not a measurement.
{"formula": "Y2MnTe4", "space_group": "Fd-3m", "property": "magnetic ground state among collinear orders", "method": {"name": "r²SCAN+rVV10", "program": "dft", "known_error": "On insulators without a U in our tests, it told rightly whether a magnet has a net moment or is an antiferromagnet in 124 of 135, missed measured ordered moments by 0.4 μB on average, and gave an order to 9 of 22 that really have none. Its competing phases and elements may have used one too. Put on one zero, their energies agreed within 0.13 meV per atom in nine of ten, but about one magnetic run in fifty ended in another state."}, "notes": ["The moments are spins alone, and a site's is that within a sphere whose radius is about 0.4 of its atom's shortest bond.", "The values with spin–orbit coupling rest on a further run, with no atom moved and the spins started along c. All the others leave it out.", "Without a U, the gap in r²SCAN+rVV10 of a compound with moments on an open d shell can be several times too narrow.", "With spin–orbit coupling a gap in r²SCAN+rVV10 is usually too narrow, so it needn't be nearer the real one than the gap without."], "caution": "Some of these results are doubtful; see the notes after them.", "values": {"magnetic_order": "antiferromagnetic", "kind_of_order_is_decided_in_this_method": true, "net_moment_μB_per_formula_unit": 0.0, "site_moments_μB": {"Mn": [4.41, -4.41]}, "with_spin_orbit": {"sizes_of_spin_moments_μB": {"Mn": 4.4}}, "without_it_on_the_same_k_points": {"sizes_of_spin_moments_μB": {"Mn": 4.41}}, "list_of_orders": [{"order": "the ground state's order (spins opposed in half of the Mn–Mn pairs at 5.37 Å)", "energy_meV_per_magnetic_atom": -4.4}, {"order": "spins opposed in 1/4 of the Mn–Mn pairs at 5.37 Å", "energy_meV_per_magnetic_atom": -4.2}, {"order": "spins opposed in 3/4 of the Mn–Mn pairs at 5.37 Å", "energy_meV_per_magnetic_atom": -2.8}, {"order": "spins opposed in all of the Mn–Mn pairs at 5.37 Å", "energy_meV_per_magnetic_atom": -1.9}, {"order": "parallel spins", "energy_meV_per_magnetic_atom": 0}]}, "structure": {"origin_choice": 2, "cell": {"a": 12.391}, "sites": [["Y", "16c", 0, 0, 0], ["Mn", "8b", 0.375, 0.375, 0.375], ["Te", "32e", 0.2476, 0.2476, 0.2476]], "relaxed_in": "r²SCAN+rVV10", "starting_structure": "a calculated one from the Alexandria database"}, "ground_state": {"method": "r²SCAN+rVV10", "program": "dft", "energy_above_hull_meV_per_atom": 28}, "notes_on_the_results": {"notes": ["By their coarse meshes of k-points, the list's energies can be several meV off.", "Spins are opposed in half of the Mn–Mn pairs at 5.37 Å. The spins form alternating (110) layers, 4.4 Å apart.", "This is the lowest state found from five collinear starts. The list's distances and energies, per Mn, are from rougher runs with fewer k-points, on the structure relaxed from parallel spins. With the full k-points, and relaxed only where that promised a gain, this state lies 4.1 meV per Mn below parallel spins. Relaxing this order promised next to no gain, so its structure is the one to which the parallel start relaxed.", "The ground state's band edges weren't searched for again with spin–orbit coupling, so its gap with that may be too wide."]}}